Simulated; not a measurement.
{"material": "amorphous SiO₂/largely crystalline HfO₂ with an oxide layer of 50% Gd and 50% Ti", "family": "dipole layers between amorphous silica and largely crystalline hafnia", "design": {"dopant": "Gd", "codopant": "Ti", "share": 50}, "added_cations_1e14_per_cm2": {"Gd": 3.63, "Ti": 3.63}, "method": "Learned potentials made this structure. NEP89 quenched the two films, and PET-MAD relaxed them, and then, with every mass set to 25 u, melted the middle of the stack at 5000 K, held it at 3200 K for 4.5 ps, cooled it to 1400 K in 9 ps and then to 100 K, and relaxed it. r²SCAN in VASP at 420 eV (PAW, Γ point, dipole correction) then relaxed it for up to 12 steps, towards 0.12 eV/Å. Atoms tagged 0 stayed where the potentials put them, and those tagged 2 moved as one body. A threshold shift is the vacuum step of a blank, which is the same stack with a layer of HfO₂, less this stack's. The learned potential is poor for open 4f shells, so it melted Y in place of Gd, and only the DFT relaxation tells the two apart. There Gd is trivalent, with its 4f electrons held in the core, so their levels are left out of the gap. Our DFT code has no PAW file of Eu, Gd or Yb with 4f in the core, so VASP calculated these cells. The undoped ones are our DFT code's.", "check_against_measurements": "This method missed its check: for six elements, differences between mean shifts were 0.32 V off, where 0.25 was allowed and predicting no change gives 0.44. That supports a large change's direction, and not its size. The other quantities are unchecked. Measured with Gd alone, in other stacks: about −0.35 V from a cap of unknown dose, though +0.11 V without the gate's silicon overlayer (Caraveo-Frescas et al., Applied Physics Letters, 2012). Measured with Ti alone, in other stacks: about +0.25 V for 1 nm of its oxide (Maeng et al., Applied Physics Letters 96, 082905, 2010).", "limits": "There is no silicon channel, gate metal or fixed charge, and the layer was put at the interface by hand. The potentials have no explicit long-range electrostatics. PET-MAD's energies favour large dipoles more than r²SCAN's do, so it probably exaggerates differences between layers. The slab's free faces can set its gap. The melt's height is fixed by an assumed volume for each oxide, which the added thickness mostly repeats.", "note": "This is one small glass. Its step scatters from glass to glass by 0.6 to 1.2 V, depending on the layer, so only the mean of many is a prediction. A state's shares are of its weight inside VASP's PAW spheres, and another division would give other shares.", "zero_of_the_shifts": "The blank only adds HfO₂ to HfO₂, which should shift nothing, yet its vacuum step lies 0.26 ± 0.05 V from that of the stack with no layer, for an unknown cause. So the zero of these shifts is unsure by about that much, and those from the blank were mostly more negative than the measured ones.", "threshold_shift_of_all_cells_V": {"mean": -0.309, "standard_error": 0.072, "cells": 126, "mean_from_the_stack_with_no_layer": -0.04}, "r2SCAN": {"vacuum_step_hafnia_less_silica_eV": -0.357, "slab_gap_eV": 2.609, "highest_filled_state_shares": {"O": 0.88, "Si": 0.0, "Hf": 0.04, "Gd": 0.07, "Ti": 0.01}, "lowest_empty_state_shares": {"O": 0.11, "Si": 0.01, "Hf": 0.0, "Gd": 0.0, "Ti": 0.87}, "threshold_shift_V": -0.609, "largest_force_left_eV_per_angstrom": 0.606, "dopants": {"Gd": {"effective_coordination_number": 5.49, "oxygen_bond_angstrom": 2.309, "share_of_its_oxygens_on_Si": 0.43, "share_of_its_oxygens_on_Hf": 0.57}, "Ti": {"effective_coordination_number": 3.66, "oxygen_bond_angstrom": 1.825, "share_of_its_oxygens_on_Si": 0.53, "share_of_its_oxygens_on_Hf": 0.33}}, "Si_O_Si_bridges": 41, "oxygens_on_one_Si": 14, "O_O_bonds": 0}, "HSE06_on_that_structure": {"slab_gap_eV": 3.82}, "structure_from_the_learned_potentials": {"cell_angstrom": [10.5, 10.5, 29.0], "elements": "O Si Si Si O O O Si O O O O O O O Si O O Si Si O O Si O O Si O O Si O Si O Si O Si O O O Si O O O O O Si Si O O O Si O O O O Si O O Si O O O O O Si O Si O Si Si Si O O O O Hf O O O Hf Hf O Hf O Hf Hf O O Hf O O O O Hf O O O O Hf Hf O O O Hf O O Hf O O O O Hf O Hf Hf O O Hf Hf Hf O O O O O O O O O Hf O O Hf Hf Hf Hf O O O O Hf O O O O Gd O Ti O O O O Gd O Ti O O Gd O O Gd O O O O Ti Ti", "tags": "0001010110010101001110110111000101111000000100001001010101111010110001011212121111122222121211121222222211212221121212112122121111212212112221111111111111111111111111", "positions_angstrom": [[7.743, 0.365, 5.577], [9.655, 6.299, 8.196], [7.18, 1.645, 6.452], [8.68, 7.451, 10.915], [1.966, 5.513, 5.779], [3.028, 3.946, 9.865], [10.245, 7.582, 7.411], [3.188, 9.055, 10.025], [0.871, 1.121, 11.303], [6.762, 8.245, 5.383], [7.498, 1.3, 8.03], [8.852, 4.218, 12.957], [8.402, 5.485, 7.546], [5.55, 0.254, 15.295], [0.429, 5.288, 8.118], [9.381, 5.626, 13.578], [3.124, 0.401, 6.804], [3.268, 7.054, 7.542], [4.064, 0.68, 12.074], [4.57, 6.952, 13.636], [7.113, 7.408, 10.446], [9.973, 4.476, 5.826], [5.535, 7.258, 10.609], [4.69, 8.401, 9.81], [5.882, 6.712, 7.37], [1.879, 7.059, 12.159], [0.041, 0.384, 13.826], [7.166, 0.038, 10.159], [1.796, 0.036, 7.674], [5.55, 1.588, 6.253], [4.544, 6.226, 8.128], [2.47, 7.959, 10.952], [3.195, 3.532, 8.22], [9.412, 6.634, 9.733], [1.723, 4.151, 10.967], [3.02, 6.472, 13.225], [1.666, 10.1, 15.752], [1.057, 1.199, 8.568], [6.973, 10.341, 8.579], [4.412, 6.795, 5.244], [4.245, 4.676, 7.746], [9.366, 8.758, 5.392], [4.045, 2.17, 8.329], [4.605, 8.471, 14.245], [7.913, 9.271, 5.972], [8.308, 4.665, 6.148], [7.144, 5.593, 5.345], [2.264, 9.379, 8.719], [4.511, 2.145, 11.556], [2.872, 6.86, 5.964], [5.365, 10.351, 8.221], [4.972, 5.957, 9.73], [7.734, 9.245, 7.621], [3.453, 10.44, 10.784], [6.051, 6.814, 5.758], [0.584, 3.39, 10.113], [7.751, 3.126, 6.122], [7.751, 1.525, 10.601], [2.937, 0.802, 13.236], [7.248, 9.263, 14.37], [1.065, 8.121, 13.092], [1.903, 3.441, 7.208], [9.169, 8.939, 11.169], [0.908, 4.65, 6.685], [1.412, 5.718, 11.312], [5.674, 9.701, 14.084], [0.64, 10.018, 6.703], [0.274, 8.526, 6.211], [4.538, 0.976, 7.371], [0.316, 1.78, 9.94], [1.712, 7.989, 5.574], [9.213, 1.653, 9.925], [8.762, 4.275, 19.536], [2.123, 5.767, 21.935], [9.517, 2.161, 19.698], [10.096, 2.272, 21.729], [8.923, 0.731, 16.248], [2.124, 9.267, 21.938], [5.22, 2.265, 19.538], [1.813, 7.727, 18.186], [5.078, 5.889, 14.665], [10.419, 5.595, 19.553], [2.017, 3.426, 12.393], [3.589, 9.266, 23.336], [6.254, 0.523, 22.234], [7.369, 2.274, 21.936], [4.841, 5.772, 21.751], [6.254, 7.521, 22.234], [2.132, 1.824, 17.113], [4.884, 0.52, 23.708], [2.138, 7.381, 16.186], [7.7, 4.023, 23.752], [9.572, 8.991, 19.551], [1.008, 2.545, 14.719], [10.048, 8.278, 15.279], [7.366, 9.272, 21.939], [0.813, 3.774, 20.069], [3.589, 2.266, 23.336], [8.846, 2.271, 23.316], [10.138, 7.521, 23.683], [7.698, 0.524, 23.751], [10.095, 5.77, 21.728], [3.588, 5.766, 23.333], [4.841, 9.272, 21.752], [8.749, 0.343, 19.572], [1.973, 2.145, 19.062], [2.441, 7.516, 23.752], [5.894, 9.953, 17.775], [2.441, 4.016, 23.751], [4.885, 7.518, 23.709], [1.01, 0.516, 22.216], [5.254, 7.112, 12.168], [0.41, 1.178, 16.126], [1.009, 4.016, 22.214], [6.058, 0.545, 20.196], [2.441, 0.516, 23.756], [7.168, 5.736, 19.246], [8.846, 5.77, 23.316], [9.002, 6.895, 16.565], [6.083, 7.518, 20.052], [10.14, 4.018, 23.684], [7.596, 5.636, 17.328], [10.137, 0.521, 23.684], [4.885, 4.02, 23.71], [3.723, 1.012, 18.994], [4.842, 2.273, 21.753], [0.376, 9.149, 18.135], [3.466, 8.462, 18.938], [5.157, 9.296, 19.468], [0.854, 0.866, 20.113], [2.124, 2.265, 21.938], [3.998, 5.422, 19.726], [1.009, 7.517, 22.214], [8.845, 9.27, 23.316], [7.367, 10.084, 16.42], [7.368, 5.772, 21.937], [8.746, 7.041, 19.558], [2.226, 5.889, 19.018], [7.699, 7.521, 23.75], [6.254, 4.022, 22.234], [10.094, 9.271, 21.729], [8.463, 6.074, 14.831], [8.198, 8.548, 17.34], [10.466, 2.208, 18.01], [2.261, 4.397, 14.451], [5.357, 10.376, 12.646], [1.327, 8.485, 15.047], [5.7, 2.615, 17.654], [6.818, 3.194, 14.727], [0.688, 7.551, 20.111], [0.425, 5.549, 14.007], [9.321, 9.173, 13.282], [5.198, 5.642, 18.246], [7.314, 3.286, 13.102], [7.753, 1.664, 12.213], [5.982, 4.275, 12.094], [5.763, 4.522, 16.216], [0.042, 6.231, 17.634], [3.506, 3.518, 19.585], [4.177, 1.493, 16.525], [6.707, 2.715, 10.064], [8.997, 6.772, 12.398], [3.866, 3.482, 15.626], [6.069, 4.147, 20.159], [1.24, 1.511, 13.076], [5.24, 3.536, 10.712]]}, "structure_after_r2SCAN": {"cell_angstrom": [10.5, 10.5, 29.0], "elements": "O Si Si Si O O O Si O O O O O O O Si O O Si Si O O Si O O Si O O Si O Si O Si O Si O O O Si O O O O O Si Si O O O Si O O O O Si O O Si O O O O O Si O Si O Si Si Si O O O O Hf O O O Hf Hf O Hf O Hf Hf O O Hf O O O O Hf O O O O Hf Hf O O O Hf O O Hf O O O O Hf O Hf Hf O O Hf Hf Hf O O O O O O O O O Hf O O Hf Hf Hf Hf O O O O Hf O O O O Gd O Ti O O O O Gd O Ti O O Gd O O Gd O O O O Ti Ti", "tags": "0001010110010101001110110111000101111000000100001001010101111010110001011212121111122222121211121222222211212221121212112122121111212212112221111111111111111111111111", "positions_angstrom": [[7.743, 0.365, 5.577], [9.655, 6.299, 8.196], [7.18, 1.645, 6.452], [8.556, 7.513, 10.893], [1.966, 5.513, 5.779], [3.005, 3.866, 9.863], [10.245, 7.582, 7.411], [3.05, 8.983, 10.081], [0.932, 1.068, 11.247], [6.762, 8.245, 5.383], [7.498, 1.3, 8.03], [8.782, 4.014, 12.548], [8.402, 5.485, 7.546], [5.364, 0.02, 15.235], [0.429, 5.288, 8.118], [9.236, 5.441, 13.25], [3.124, 0.401, 6.804], [3.268, 7.054, 7.542], [4.045, 0.454, 12.197], [4.302, 6.71, 13.537], [7.001, 7.451, 10.377], [9.973, 4.476, 5.826], [5.45, 7.244, 10.633], [4.571, 8.406, 9.908], [5.882, 6.712, 7.37], [1.619, 6.93, 12.03], [0.115, 0.248, 13.696], [7.105, -0.06, 10.157], [1.796, 0.036, 7.674], [5.55, 1.588, 6.253], [4.544, 6.226, 8.128], [2.236, 7.836, 10.826], [3.195, 3.532, 8.22], [9.344, 6.778, 9.671], [1.646, 4.089, 10.899], [2.826, 6.294, 12.95], [1.423, 9.999, 15.703], [1.057, 1.199, 8.568], [6.973, 10.341, 8.579], [4.412, 6.795, 5.244], [4.245, 4.676, 7.746], [9.366, 8.758, 5.392], [4.045, 2.17, 8.329], [4.301, 8.182, 14.252], [7.913, 9.271, 5.972], [8.308, 4.665, 6.148], [7.144, 5.593, 5.345], [2.264, 9.379, 8.719], [4.603, 1.863, 11.611], [2.872, 6.86, 5.964], [5.365, 10.351, 8.221], [4.9, 5.975, 9.721], [7.734, 9.245, 7.621], [3.267, 10.312, 10.95], [6.051, 6.814, 5.758], [0.506, 3.32, 10.047], [7.751, 3.126, 6.122], [7.828, 1.29, 10.713], [2.987, 0.748, 13.409], [6.938, 8.764, 14.58], [0.939, 8.064, 12.979], [1.903, 3.441, 7.208], [8.979, 8.988, 11.297], [0.908, 4.65, 6.685], [1.217, 5.627, 11.096], [5.472, 9.331, 14.173], [0.64, 10.018, 6.703], [0.274, 8.526, 6.211], [4.538, 0.976, 7.371], [0.302, 1.709, 9.925], [1.712, 7.989, 5.574], [9.219, 1.457, 9.94], [8.101, 3.869, 19.018], [1.371, 5.331, 21.477], [8.842, 1.814, 19.195], [9.344, 1.836, 21.27], [8.614, 0.343, 15.606], [1.372, 8.832, 21.48], [4.514, 1.833, 19.144], [1.199, 7.219, 17.815], [4.555, 5.5, 14.514], [9.762, 5.199, 19.107], [2.029, 3.367, 12.295], [2.837, 8.83, 22.877], [5.502, 0.088, 21.775], [6.617, 1.839, 21.478], [4.089, 5.337, 21.293], [5.502, 7.086, 21.776], [1.62, 1.876, 16.821], [4.132, 0.084, 23.25], [1.706, 7.086, 15.839], [6.948, 3.588, 23.294], [8.951, 8.628, 18.997], [0.728, 2.526, 14.457], [9.647, 8.105, 15.02], [6.614, 8.837, 21.48], [0.084, 3.354, 19.659], [2.837, 1.83, 22.877], [8.094, 1.836, 22.858], [9.386, 7.086, 23.225], [6.946, 0.089, 23.293], [9.342, 5.335, 21.27], [2.836, 5.331, 22.875], [4.089, 8.836, 21.294], [7.939, 0.083, 18.594], [1.327, 1.806, 18.722], [1.689, 7.08, 23.294], [5.305, 9.264, 17.444], [1.689, 3.581, 23.293], [4.132, 7.082, 23.251], [0.257, 0.081, 21.758], [5.224, 6.952, 12.196], [0.037, 1.059, 15.767], [0.257, 3.581, 21.756], [5.337, 0.098, 19.751], [1.689, 0.08, 23.298], [6.536, 5.362, 18.853], [8.094, 5.335, 22.858], [8.436, 6.661, 16.15], [5.436, 7.052, 19.64], [9.388, 3.582, 23.226], [6.984, 5.475, 16.934], [9.385, 0.086, 23.226], [4.132, 3.584, 23.252], [3.012, 0.584, 18.57], [4.09, 1.838, 21.294], [-0.066, 8.778, 17.802], [2.914, 7.594, 18.722], [4.464, 8.789, 19.1], [0.032, 0.456, 19.646], [1.372, 1.83, 21.48], [3.322, 5.082, 19.252], [0.256, 7.082, 21.756], [8.093, 8.835, 22.858], [7.014, 10.038, 16.62], [6.616, 5.336, 21.479], [8.128, 6.644, 19.164], [1.498, 5.323, 18.499], [6.947, 7.085, 23.292], [5.502, 3.586, 21.776], [9.342, 8.836, 21.27], [8.241, 5.641, 14.51], [7.866, 8.334, 17.193], [9.858, 1.892, 17.574], [2.131, 4.434, 14.384], [5.28, 10.019, 12.688], [0.92, 8.382, 14.854], [5.182, 2.013, 17.309], [6.886, 2.985, 14.501], [0.036, 7.09, 19.67], [0.292, 5.474, 13.605], [8.775, 9.565, 13.402], [4.596, 5.146, 17.819], [7.3, 3.04, 12.856], [7.909, 1.224, 12.339], [5.803, 4.174, 12.159], [5.379, 3.979, 15.916], [-0.586, 5.951, 17.214], [2.853, 3.142, 19.231], [3.491, 0.96, 16.071], [6.84, 2.6, 10.433], [8.794, 6.622, 12.214], [3.545, 2.99, 15.242], [5.409, 3.706, 19.717], [1.276, 1.483, 13.008], [5.182, 3.342, 10.806]]}, "run_times": ["melt and quench of 2 cells with the learned potential PET-MAD, 64 runs (166 atoms): 3,699 to 5,642 s each on 4 vCPUs (AMD EPYC).", "r²SCAN relaxation in VASP, 128 runs (166 atoms): 1,316 to 18,866 s each on 16 vCPUs (AMD EPYC, Intel Xeon).", "HSE06 single point in VASP, 4 runs (166 atoms): 1,279 to 2,992 s each on 16 vCPUs (AMD EPYC, Intel Xeon)."]}